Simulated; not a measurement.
{"formula": "Cr6RhIr5", "space_group": "Immm", "property": "plasma frequency and Fermi velocity", "method": {"name": "r²SCAN", "program": "The DFT code and BoltzTraP2 26.3.1", "known_error": "In our tests on 28 metals, its plasma frequencies missed the measured ones by 13% in the median and were mostly too high, most of all in the magnets Fe and FeSn, at 1.7 and 2.6 times the measured."}, "notes": ["The sums over the Fermi surface are at 300 K, without spin–orbit coupling. The plasma frequency is Drude's, unscreened. All electrons are taken to have one mean free path λ, which isn't calculated. Correlations that make electrons heavier are left out.", "These are the figures of the magnetic order that is given, and can change much with that order.", "The remaining notes are on the crystal's structure and ground state.", "r²SCAN puts the magnetic metals Cr, Fe and Co too low in energy beside many of their compounds, so one that has been made can seem unstable, most of all where that element is among its competing phases.", "r²SCAN can give a metal moments that are too large, or that the real one lacks, and can choose the wrong order.", "r²SCAN's large moments on Cr made several metals' volumes over 5% too large in our tests."], "caution": "Some of these results are doubtful; see the notes after them.", "values": {"plasma_frequency_eV": 4.57, "rms_fermi_velocity_1e5_m_per_s": 2.9, "resistivity_times_mean_free_path_1e-16_ohm_m2": 7.86, "lowest_plasma_frequency_eV": 4.38, "highest_plasma_frequency_eV": 4.81, "resistivity_times_mean_free_path_along_best_axis_1e-16_ohm_m2": 7.33, "resistivity_times_mean_free_path_along_worst_axis_1e-16_ohm_m2": 8.75}, "structure": {"cell": {"a": 3.84, "b": 7.381, "c": 11.526}, "sites": [["Cr", "4g", 0, 0.2497, 0], ["Cr", "8l", 0, 0.2501, 0.3332], ["Rh", "2b", 0, 0.5, 0.5], ["Ir", "2c", 0.5, 0.5, 0], ["Ir", "4i", 0, 0, 0.1664], ["Ir", "4j", 0.5, 0, 0.3327]], "relaxed_in": "r²SCAN", "starting_structure": "a calculated one from the Alexandria database"}, "ground_state": {"method": "r²SCAN", "program": "dft", "energy_above_hull_meV_per_atom": 9, "magnetic_order": "antiferromagnetic"}, "notes_on_the_results": {"notes": ["The plasma frequency is 4.81 eV along a, 4.52 along b and 4.38 along c, with a root mean square of 4.57. On their own k-mesh, these sums have 1.29 states per eV and atom at the Fermi level.", "The resistivity times λ is 7.33 × 10⁻¹⁶ Ω m² along a, 7.62 along b and 8.75 along c, with a harmonic mean of 7.86.", "These figures aren't quite converged: between the two densest k-meshes that were used, the lowest, the middle and the highest plasma frequency differ by 0.19, 0.20 and 0.11 eV, and their root mean square by 4%.", "A check of the slopes at some points suggests that the interpolation makes the plasma frequency about 6% too low."]}, "run_times": {"this_property": ["r²SCAN single point with band energies, 111 runs (24 atoms, 270 k-points, spin-polarised): from 56 s (bands at 150 k-points) to 5.3 min (bands at 248 k-points) on 16 vCPUs, summing to 3.7 h.", "BoltzTraP2, band interpolation and Boltzmann transport, 5 runs (24 atoms): from 6 s (44 bands, 50 irreducible k-points) to 33 s (48 bands, 1,998 irreducible k-points) on 4 vCPUs (Intel Xeon), summing to 64 s.", "BoltzTraP2, band interpolation and Boltzmann transport, 2 runs (24 atoms, 48 bands): 3.5 min (5,304 irreducible k-points) and 17 min (14,880 irreducible k-points) on 32 vCPUs.", "Together these used 70 vCPU-hours."]}}